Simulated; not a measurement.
{"formula": "Mn4Se3S2", "space_group": "C2/m", "property": "magnetic moments under pressure", "method": {"name": "r²SCAN, from cells of slightly less and more volume with the shape and atoms relaxed, at 0 K", "program": "dft", "known_error": "In our tests of r²SCAN on three strongly magnetic metals, the net moment's fall with pressure was within 12% of the measured one in two of them, but three times too small in YFe₂, and in 29 crystals whose d ln m/d ln V was 1 or more, another meta-GGA found no magnetic order in half, and typically differed by a factor of two in the rest."}, "notes": ["r²SCAN can give V, Cr or Mn moments that are too large, or that the real metal lacks, and may then make it far too soft. In one test, on ten metals in which a third or more of the atoms were of those elements and had at least 1 μB, three bulk moduli were 24 to 43% below the measured ones, and the rest within 18%.", "The remaining notes are on the crystal's structure and ground state.", "Without a U, r²SCAN can turn an insulating sulfide or selenide with moments into a metal, as r²SCAN did GaV₄S₈ in our tests, though most such metals had no gap in HSE06 either.", "r²SCAN can give a metal moments that are too large, or that the real one lacks, and can choose the wrong order.", "r²SCAN's large moments on Mn made several metals' volumes over 5% too large in our tests."], "structure": {"cell": {"a": 12.383, "b": 3.712, "c": 9.163, "beta": 122.37}, "sites": [["Mn", "4i", 0.2061, 0, 0.324], ["Mn", "4i", 0.4021, 0, 0.1107], ["Se", "2a", 0, 0, 0], ["Se", "4i", 0.1994, 0, 0.7986], ["S", "4i", 0.3923, 0, 0.6144]], "relaxed_in": "r²SCAN", "starting_structure": "a calculated one from the Alexandria database"}, "values": {"log_moment_slope_with_log_volume": 0.24, "hydrostatic_bulk_modulus_GPa": 56.2}, "ground_state": {"method": "r²SCAN", "program": "dft", "energy_above_hull_meV_per_atom": 54, "magnetic_order": "antiferromagnetic"}, "notes_on_the_results": {"notes": ["With 2% less and more volume (steps of 0.02 in ln V), and the shape and atoms relaxed, in the same magnetic order, the pressure changes by +1.17 and −1.08 GPa, which is a bulk modulus of 56.2 GPa. Each 1% of volume changes a by 0.41%, b by 0.28% and c by 0.45%, and the angles too.", "The integral of the spin density's size, which is 2.01 μB per atom, changes by −0.49% when squeezed and by +0.48% when stretched, so d ln m/d ln V is 0.24."]}, "run_times": {"this_property": ["r²SCAN relaxation in a fixed cell, 9 runs (18 atoms, 270 k-points, spin-polarised): from 31 s (1 step) to 87 s (5 steps) on 16 vCPUs (Intel Xeon), summing to 8.2 min."]}}